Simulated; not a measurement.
{"material": "amorphous Zn₀.₆Y₀.₄O₀.₇₃N₀.₃₁ on InGaSb₂", "family": "amorphous insulators on silicon, germanium and other cubic channels", "design": {"channel": "InGaSb2", "host": "Zn", "guest": "Y", "share": 0.4, "nitrogen": 0.3}, "what": "one periodic stack of amorphous Zn₀.₆Y₀.₄O₀.₇₃N₀.₃₁ and InGaSb₂(001), with two interfaces", "formula": "Ga24In24Y40Zn60N34O81Sb40", "method": "A stack is periodic, with two abrupt interfaces on InGaSb₂(001), and has no native oxide, interlayer, hydrogen or fixed charge. Both of the channel's faces end in Ga and In. The insulator has just enough extra anions to take the electrons of the faces' cut bonds. The channel is an unstrained, ordered cell of eight atoms, and not a random alloy. The insulator was melted and quenched between the faces by the learned potential PET-MAD, with every mass set to 25 u, under restraints that keep the channel whole, its back bonds free of anions, the anions apart and the film unpolarised. Then r²SCAN relaxed it for up to about eight steps at one k-point, with the channel's inner planes held, and lined up the two sides by the potentials at their atoms. The insulator's edges are medians over 6 cells of the glass alone, which PET-MAD quenched and r²SCAN relaxed. They are from PBE0 with 1/ε∞ of exact exchange, in one snapshot of PET-MAD's zero-point and 300 K vibrations. The channel's edges are HSE06's at r²SCAN's lattice, with the valence edge raised as spin–orbit coupling raises r²SCAN's. The code is our DFT code, but for the channel's lattice and spin–orbit shift and the glass's ε∞, which are VASP's.", "check_against_measurements": {"summary": "This method failed its check, against internal photoemission from one group on 12 channels and photoemission from seven groups on silicon. Between channels, a change in the insulator's conduction edge over the channel's valence edge was 0.68 eV off (root mean square), where 0.5 was allowed and predicting no change gives 0.70. A change of insulator was 0.69 eV off for electrons, against 0.64, and 0.87 for holes, against 0.92. Without silica, both were about twice as far off as predicting no change. Against internal photoemission, the conduction edges of insulators other than silica lay 0.5 eV too low on silicon, on average, and 0.5 eV too high on germanium. Barriers for holes were 0.7 eV too high on average, and Al₂O₃'s and HfO₂'s on silicon 0.9 to 2.3 eV too high. Nine of the alloy channels weren't compared, SiGe among them. The channel's gap, which the barrier for electrons subtracts, is unchecked, as are the density, the permittivity and the bonds.", "properties": {}}, "caveats": ["The potential feels no long-range field, and it sets where the ions near the interface end up, and so the interface's dipole. Melting eight pairs again in r²SCAN moved their mean barriers by up to 0.7 eV, and the standard errors leave that out.", "A stack has a gap if r²SCAN gives it over 0.3 eV at its one k-point. The others are averaged in, and the mean is unsound if they are the majority.", "By our own rule, a cell is partly crystallised if its cations' strongest Bragg peak is over half a perfect crystal's. Glassy ones have 0.15 to 0.4 of it, and some lie between.", "The hybrid's gaps of these glasses can miss those of real films by about 2 eV either way. Silica's is 9.9 eV against a measured 8.9 (Afanas'ev and Stesmans, 2000)."], "caution": "Some of these results are doubtful; see the notes after them.", "this_stack": {"electron_barrier_ev": 1.604, "hole_barrier_ev": 1.301, "r2scan_gap_at_one_k_point_ev": 0.873}, "mean_of_all_stacks": {"electron_barrier_ev": 1.271, "hole_barrier_ev": 1.633, "percent_with_a_gap": 90.0}, "partly_crystallised": false, "strongest_bragg_peak_of_the_cations": 0.184, "mean_atom_of_the_channel_faces": {"bonds_to_insulator_anions": 1.812, "bonds_to_insulator_cations": 0.25, "bonds_along_the_face": 0.0, "share_with_under_four_bonds": 0.25}, "largest_force_left_ev_angstrom": 0.358, "quench_ps": 13.8, "structure_from_learned_potential": {"lattice_angstrom": [[12.697, 0.0, 0.0], [0.0, 12.697, 0.0], [0.0, 0.0, 39.51]], "sites_fractional": [["Ga", 0.9678, 0.9711, 0.4162], ["In", 0.2521, 0.2423, 0.3894], ["Ga", 0.0248, 0.5165, 0.402], ["In", 0.2077, 0.7445, 0.4036], ["Ga", 0.5373, 0.0089, 0.4014], ["In", 0.7226, 0.2371, 0.395], ["Ga", 0.4797, 0.5455, 0.4115], ["In", 0.7272, 0.7236, 0.4073], ["Sb", 0.1101, 0.3768, 0.3591], ["Sb", 0.3965, 0.1109, 0.3602], ["Sb", 0.0924, 0.8836, 0.3643], ["Sb", 0.3731, 0.6475, 0.3636], ["Sb", 0.5924, 0.3909, 0.3668], ["Sb", 0.8917, 0.1275, 0.3654], ["Sb", 0.6278, 0.8679, 0.3615], ["Sb", 0.881, 0.6213, 0.3642], ["Ga", 0.9912, 0.2438, 0.3206], ["In", 0.2421, 0.9932, 0.3227], ["Ga", 0.9948, 0.7489, 0.3224], ["In", 0.2551, 0.5051, 0.3223], ["Ga", 0.5028, 0.2548, 0.322], ["In", 0.7599, 0.007, 0.323], ["Ga", 0.5021, 0.7524, 0.3215], ["In", 0.7432, 0.4946, 0.3239], ["Sb", 0.1164, 0.125, 0.2812], ["Sb", 0.3836, 0.375, 0.2812], ["Sb", 0.1164, 0.625, 0.2812], ["Sb", 0.3836, 0.875, 0.2812], ["Sb", 0.6164, 0.125, 0.2812], ["Sb", 0.8836, 0.375, 0.2812], ["Sb", 0.6164, 0.625, 0.2812], ["Sb", 0.8836, 0.875, 0.2812], ["Ga", 0.0, 0.0, 0.241], ["In", 0.25, 0.25, 0.241], ["Ga", 0.0, 0.5, 0.241], ["In", 0.25, 0.75, 0.241], ["Ga", 0.5, 0.0, 0.241], ["In", 0.75, 0.25, 0.241], ["Ga", 0.5, 0.5, 0.241], ["In", 0.75, 0.75, 0.241], ["Sb", 0.1164, 0.375, 0.2009], ["Sb", 0.3836, 0.125, 0.2009], ["Sb", 0.1164, 0.875, 0.2009], ["Sb", 0.3836, 0.625, 0.2009], ["Sb", 0.6164, 0.375, 0.2009], ["Sb", 0.8836, 0.125, 0.2009], ["Sb", 0.6164, 0.875, 0.2009], ["Sb", 0.8836, 0.625, 0.2009], ["Ga", 0.0, 0.25, 0.1607], ["In", 0.25, 0.0, 0.1607], ["Ga", 0.0, 0.75, 0.1607], ["In", 0.25, 0.5, 0.1607], ["Ga", 0.5, 0.25, 0.1607], ["In", 0.75, 0.0, 0.1607], ["Ga", 0.5, 0.75, 0.1607], ["In", 0.75, 0.5, 0.1607], ["Sb", 0.1164, 0.125, 0.1205], ["Sb", 0.3836, 0.375, 0.1205], ["Sb", 0.1164, 0.625, 0.1205], ["Sb", 0.3836, 0.875, 0.1205], ["Sb", 0.6164, 0.125, 0.1205], ["Sb", 0.8836, 0.375, 0.1205], ["Sb", 0.6164, 0.625, 0.1205], ["Sb", 0.8836, 0.875, 0.1205], ["Ga", 0.9988, 0.002, 0.0837], ["In", 0.2537, 0.2466, 0.0812], ["Ga", 0.9935, 0.5104, 0.0793], ["In", 0.2555, 0.7474, 0.0777], ["Ga", 0.4956, 0.0023, 0.0793], ["In", 0.747, 0.2512, 0.0798], ["Ga", 0.4989, 0.5052, 0.079], ["In", 0.7531, 0.7474, 0.0775], ["Sb", 0.1383, 0.3977, 0.0463], ["Sb", 0.3722, 0.1237, 0.0368], ["Sb", 0.124, 0.8981, 0.0423], ["Sb", 0.3877, 0.621, 0.0331], ["Sb", 0.6164, 0.3801, 0.0382], ["Sb", 0.8987, 0.1334, 0.0459], ["Sb", 0.6277, 0.8932, 0.0393], ["Sb", 0.8759, 0.6157, 0.0321], ["Ga", 0.0318, 0.2656, 0.0101], ["In", 0.1913, 0.0662, 0.9958], ["Ga", 0.9921, 0.7806, 0.0085], ["In", 0.2566, 0.4761, 0.9906], ["Ga", 0.4664, 0.2786, 0.0021], ["In", 0.7972, 0.9931, 0.0016], ["Ga", 0.5465, 0.7339, 0.0045], ["In", 0.7749, 0.4051, 0.9871], ["O", 0.3659, 0.4489, 0.8989], ["Zn", 0.3363, 0.7634, 0.8273], ["Y", 0.8815, 0.9361, 0.8034], ["O", 0.926, 0.0871, 0.8302], ["O", 0.3261, 0.3205, 0.8198], ["Y", 0.2711, 0.1637, 0.8441], ["Zn", 0.4819, 0.0792, 0.7413], ["Y", 0.6058, 0.1855, 0.6658], ["Zn", 0.5085, 0.2212, 0.5444], ["Zn", 0.2047, 0.7267, 0.7648], ["N", 0.9757, 0.8312, 0.6258], ["Zn", 0.2504, 0.729, 0.4936], ["Zn", 0.237, 0.4055, 0.7185], ["Y", 0.6927, 0.3063, 0.7446], ["O", 0.5297, 0.2374, 0.744], ["Zn", 0.0734, 0.7052, 0.6307], ["N", 0.0607, 0.3944, 0.5569], ["O", 0.9102, 0.4359, 0.7044], ["Y", 0.8633, 0.1044, 0.6079], ["O", 0.8406, 0.3089, 0.772], ["O", 0.7807, 0.7266, 0.4585], ["Zn", 0.093, 0.3979, 0.9342], ["Y", 0.8453, 0.8955, 0.4823], ["O", 0.4126, 0.843, 0.6853], ["Zn", 0.6412, 0.4808, 0.7989], ["Zn", 0.102, 0.8459, 0.8287], ["N", 0.8154, 0.3781, 0.8601], ["N", 0.4295, 0.1076, 0.5592], ["O", 0.7682, 0.115, 0.9678], ["O", 0.1014, 0.7408, 0.495], ["O", 0.8252, 0.8019, 0.5337], ["O", 0.2201, 0.7894, 0.6417], ["N", 0.9935, 0.1992, 0.7092], ["O", 0.5203, 0.2223, 0.9633], ["O", 0.3781, 0.4918, 0.442], ["Y", 0.4533, 0.3498, 0.7812], ["Zn", 0.4727, 0.9652, 0.6692], ["O", 0.6304, 0.1117, 0.4135], ["O", 0.8291, 0.4401, 0.5969], ["Y", 0.9037, 0.2028, 0.9473], ["Zn", 0.2445, 0.9709, 0.7991], ["Y", 0.9854, 0.3391, 0.7464], ["Zn", 0.8508, 0.3725, 0.4503], ["O", 0.8899, 0.7825, 0.7806], ["Y", 0.6594, 0.1944, 0.9335], ["Zn", 0.6455, 0.97, 0.52], ["Zn", 0.0785, 0.8489, 0.711], ["O", 0.6136, 0.704, 0.9672], ["Y", 0.9663, 0.8624, 0.5647], ["Y", 0.703, 0.3238, 0.5869], ["Zn", 0.111, 0.1772, 0.4577], ["O", 0.3675, 0.3603, 0.9783], ["Y", 0.3069, 0.3569, 0.4743], ["O", 0.1674, 0.1671, 0.5649], ["Y", 0.9002, 0.4608, 0.6489], ["O", 0.1631, 0.3238, 0.7572], ["Zn", 0.543, 0.8282, 0.7746], ["O", 0.9874, 0.9461, 0.5109], ["N", 0.1619, 0.7279, 0.7183], ["Y", 0.282, 0.7309, 0.5925], ["Zn", 0.4102, 0.2663, 0.71], ["N", 0.7127, 0.8124, 0.6797], ["Zn", 0.6561, 0.6293, 0.4723], ["O", 0.6857, 0.1811, 0.6158], ["N", 0.4886, 0.7902, 0.8192], ["N", 0.2682, 0.8057, 0.4511], ["Zn", 0.2295, 0.5448, 0.4441], ["Zn", 0.1143, 0.5048, 0.5801], ["Zn", 0.8675, 0.2106, 0.6762], ["N", 0.1298, 0.4395, 0.6873], ["Zn", 0.3718, 0.0719, 0.6045], ["Y", 0.9827, 0.6716, 0.4624], ["O", 0.925, 0.3346, 0.9872], ["N", 0.8183, 0.0549, 0.6678], ["O", 0.0348, 0.5139, 0.763], ["N", 0.7599, 0.3333, 0.9404], ["O", 0.5046, 0.9509, 0.442], ["O", 0.8334, 0.9821, 0.4329], ["Y", 0.8275, 0.7239, 0.6464], ["N", 0.5782, 0.8715, 0.5471], ["O", 0.7499, 0.7066, 0.5976], ["O", 0.0918, 0.6682, 0.8969], ["O", 0.8021, 0.8675, 0.9177], ["O", 0.2372, 0.2431, 0.4411], ["Zn", 0.2232, 0.1782, 0.7528], ["N", 0.5285, 0.9848, 0.7761], ["Y", 0.1198, 0.9048, 0.4743], ["Y", 0.9371, 0.2389, 0.8612], ["O", 0.8553, 0.3653, 0.4998], ["Y", 0.8712, 0.9839, 0.8826], ["O", 0.9423, 0.9029, 0.7079], ["Zn", 0.3902, 0.8746, 0.4453], ["N", 0.1717, 0.5947, 0.6105], ["Zn", 0.1823, 0.484, 0.644], ["O", 0.4958, 0.5331, 0.793], ["Zn", 0.2971, 0.1269, 0.5353], ["Zn", 0.2715, 0.7855, 0.6881], ["Zn", 0.0605, 0.0814, 0.6906], ["Y", 0.5124, 0.6347, 0.8477], ["Zn", 0.3725, 0.5601, 0.7565], ["Zn", 0.6344, 0.0304, 0.6056], ["Y", 0.4113, 0.3002, 0.9241], ["Y", 0.7999, 0.8051, 0.7326], ["O", 0.9272, 0.5889, 0.5076], ["O", 0.6088, 0.4777, 0.5889], ["O", 0.634, 0.7481, 0.7461], ["O", 0.2895, 0.2094, 0.8998], ["O", 0.1776, 0.4764, 0.8551], ["O", 0.9868, 0.0167, 0.9267], ["O", 0.5072, 0.0451, 0.6298], ["Y", 0.9147, 0.6191, 0.7853], ["O", 0.982, 0.8427, 0.4458], ["Zn", 0.7309, 0.5599, 0.6033], ["O", 0.7928, 0.9818, 0.7562], ["Zn", 0.3139, 0.3978, 0.8591], ["O", 0.3353, 0.9174, 0.5861], ["Zn", 0.8569, 0.0404, 0.7171], ["Zn", 0.6208, 0.4632, 0.5319], ["O", 0.8395, 0.2278, 0.5635], ["Y", 0.1275, 0.2001, 0.6163], ["Zn", 0.0623, 0.1017, 0.816], ["O", 0.1586, 0.9659, 0.6877], ["N", 0.1871, 0.106, 0.7931], ["O", 0.7801, 0.5343, 0.8019], ["Y", 0.5083, 0.4741, 0.6953], ["Y", 0.0378, 0.5859, 0.7096], ["N", 0.8462, 0.5812, 0.9168], ["O", 0.9756, 0.6154, 0.6577], ["N", 0.9991, 0.3341, 0.906], ["N", 0.3781, 0.4134, 0.7333], ["O", 0.9836, 0.0292, 0.5762], ["Y", 0.7245, 0.7162, 0.9254], ["N", 0.6619, 0.6994, 0.8731], ["O", 0.1384, 0.8374, 0.5741], ["O", 0.8714, 0.6437, 0.7274], ["N", 0.9794, 0.8637, 0.8516], ["N", 0.7385, 0.9457, 0.8344], ["Zn", 0.7987, 0.6498, 0.5232], ["Zn", 0.2457, 0.9025, 0.5455], ["O", 0.4619, 0.6286, 0.7243], ["Y", 0.7796, 0.5623, 0.8605], ["Zn", 0.8953, 0.8962, 0.9543], ["N", 0.6433, 0.6058, 0.5191], ["Zn", 0.3584, 0.316, 0.6429], ["Y", 0.2401, 0.5804, 0.8951], ["Zn", 0.853, 0.3881, 0.8122], ["Zn", 0.9238, 0.9396, 0.6566], ["O", 0.1824, 0.4608, 0.4828], ["Y", 0.5496, 0.7389, 0.6909], ["Y", 0.7613, 0.2309, 0.5084], ["O", 0.3449, 0.0165, 0.8378], ["Y", 0.1435, 0.1327, 0.9189], ["O", 0.9531, 0.589, 0.842], ["Zn", 0.8522, 0.4194, 0.9119], ["O", 0.0727, 0.0434, 0.4415], ["O", 0.7591, 0.967, 0.5922], ["N", 0.1165, 0.6155, 0.4231], ["Zn", 0.5209, 0.5737, 0.6129], ["O", 0.731, 0.2636, 0.6926], ["Zn", 0.1753, 0.3092, 0.5413], ["Zn", 0.021, 0.4528, 0.8618], ["Zn", 0.7783, 0.5261, 0.7109], ["O", 0.0124, 0.3611, 0.8196], ["O", 0.2077, 0.9956, 0.9472], ["Y", 0.0059, 0.6235, 0.94], ["N", 0.7403, 0.049, 0.4972], ["N", 0.3378, 0.1362, 0.7221], ["N", 0.2199, 0.8232, 0.8028], ["O", 0.3302, 0.758, 0.5328], ["N", 0.6496, 0.4755, 0.7328], ["Zn", 0.6628, 0.9945, 0.7955], ["O", 0.2048, 0.013, 0.5142], ["O", 0.5744, 0.0415, 0.6965], ["O", 0.8281, 0.1521, 0.8968], ["O", 0.2297, 0.3371, 0.6262], ["O", 0.1073, 0.149, 0.8645], ["Zn", 0.0956, 0.9022, 0.9445], ["Zn", 0.9898, 0.7193, 0.865], ["Zn", 0.5901, 0.6042, 0.7527], ["N", 0.012, 0.7891, 0.9618], ["Y", 0.5025, 0.7158, 0.5394], ["O", 0.0648, 0.2414, 0.4982], ["O", 0.5987, 0.6163, 0.4285], ["Zn", 0.275, 0.0686, 0.6855], ["Y", 0.1432, 0.9341, 0.6251], ["Zn", 0.7184, 0.0724, 0.4498], ["O", 0.2511, 0.5883, 0.7821], ["O", 0.3104, 0.2786, 0.5217], ["O", 0.7641, 0.2548, 0.4473], ["Y", 0.0472, 0.0973, 0.5305], ["O", 0.953, 0.4756, 0.442], ["O", 0.3515, 0.6678, 0.8655], ["O", 0.2568, 0.0869, 0.6358], ["N", 0.9617, 0.2825, 0.6339], ["Zn", 0.4653, 0.9589, 0.5605], ["N", 0.4793, 0.3125, 0.6666], ["Y", 0.6475, 0.3289, 0.8562], ["Zn", 0.4578, 0.9458, 0.8187], ["O", 0.5199, 0.6012, 0.6586], ["O", 0.0335, 0.0659, 0.6405], ["Zn", 0.7008, 0.9598, 0.6785], ["Zn", 0.7155, 0.8303, 0.5705], ["Y", 0.0086, 0.4336, 0.5026], ["Zn", 0.9437, 0.3359, 0.5831], ["O", 0.4431, 0.6677, 0.5863], ["O", 0.6156, 0.328, 0.8011], ["O", 0.6147, 0.4912, 0.8523], ["N", 0.1605, 0.5179, 0.9497], ["Zn", 0.0501, 0.3116, 0.6772], ["N", 0.0927, 0.1871, 0.9741], ["O", 0.55, 0.2536, 0.8936], ["N", 0.6193, 0.3121, 0.5346], ["Y", 0.1613, 0.447, 0.7976], ["Zn", 0.6725, 0.8247, 0.8495], ["O", 0.7633, 0.5586, 0.6567]]}, "structure_after_r2scan": {"lattice_angstrom": [[12.697, 0.0, 0.0], [0.0, 12.697, 0.0], [0.0, 0.0, 39.51]], "sites_fractional": [["Ga", 0.9718, 0.9544, 0.4161], ["In", 0.248, 0.2346, 0.3883], ["Ga", 0.0239, 0.5051, 0.4007], ["In", 0.2068, 0.7325, 0.4027], ["Ga", 0.5341, 0.0042, 0.401], ["In", 0.7198, 0.2304, 0.3946], ["Ga", 0.4808, 0.5345, 0.4101], ["In", 0.7256, 0.7131, 0.4062], ["Sb", 0.111, 0.3708, 0.3573], ["Sb", 0.3963, 0.109, 0.3593], ["Sb", 0.0922, 0.8748, 0.3636], ["Sb", 0.3757, 0.6434, 0.3632], ["Sb", 0.5917, 0.3845, 0.3662], ["Sb", 0.8932, 0.1283, 0.3653], ["Sb", 0.628, 0.8625, 0.362], ["Sb", 0.8813, 0.6169, 0.3635], ["Ga", 0.9891, 0.2422, 0.3196], ["In", 0.24, 0.9906, 0.323], ["Ga", 0.9924, 0.7455, 0.3216], ["In", 0.2555, 0.5043, 0.3224], ["Ga", 0.5004, 0.2524, 0.3212], ["In", 0.7594, 0.0051, 0.3239], ["Ga", 0.5019, 0.7516, 0.3214], ["In", 0.7421, 0.4925, 0.3239], ["Sb", 0.1164, 0.125, 0.2812], ["Sb", 0.3836, 0.375, 0.2812], ["Sb", 0.1164, 0.625, 0.2812], ["Sb", 0.3836, 0.875, 0.2812], ["Sb", 0.6164, 0.125, 0.2812], ["Sb", 0.8836, 0.375, 0.2812], ["Sb", 0.6164, 0.625, 0.2812], ["Sb", 0.8836, 0.875, 0.2812], ["Ga", 0.0, 0.0, 0.241], ["In", 0.25, 0.25, 0.241], ["Ga", 0.0, 0.5, 0.241], ["In", 0.25, 0.75, 0.241], ["Ga", 0.5, 0.0, 0.241], ["In", 0.75, 0.25, 0.241], ["Ga", 0.5, 0.5, 0.241], ["In", 0.75, 0.75, 0.241], ["Sb", 0.1164, 0.375, 0.2009], ["Sb", 0.3836, 0.125, 0.2009], ["Sb", 0.1164, 0.875, 0.2009], ["Sb", 0.3836, 0.625, 0.2009], ["Sb", 0.6164, 0.375, 0.2009], ["Sb", 0.8836, 0.125, 0.2009], ["Sb", 0.6164, 0.875, 0.2009], ["Sb", 0.8836, 0.625, 0.2009], ["Ga", 0.0, 0.25, 0.1607], ["In", 0.25, 0.0, 0.1607], ["Ga", 0.0, 0.75, 0.1607], ["In", 0.25, 0.5, 0.1607], ["Ga", 0.5, 0.25, 0.1607], ["In", 0.75, 0.0, 0.1607], ["Ga", 0.5, 0.75, 0.1607], ["In", 0.75, 0.5, 0.1607], ["Sb", 0.1164, 0.125, 0.1205], ["Sb", 0.3836, 0.375, 0.1205], ["Sb", 0.1164, 0.625, 0.1205], ["Sb", 0.3836, 0.875, 0.1205], ["Sb", 0.6164, 0.125, 0.1205], ["Sb", 0.8836, 0.375, 0.1205], ["Sb", 0.6164, 0.625, 0.1205], ["Sb", 0.8836, 0.875, 0.1205], ["Ga", 0.0043, 0.9944, 0.084], ["In", 0.2562, 0.2452, 0.0807], ["Ga", 0.9959, 0.509, 0.0791], ["In", 0.2589, 0.7433, 0.0776], ["Ga", 0.4941, 0.0041, 0.0798], ["In", 0.7458, 0.2525, 0.0803], ["Ga", 0.5007, 0.5025, 0.0781], ["In", 0.7583, 0.7418, 0.0778], ["Sb", 0.1391, 0.3958, 0.0453], ["Sb", 0.3749, 0.1205, 0.0357], ["Sb", 0.1278, 0.8915, 0.0413], ["Sb", 0.3843, 0.6137, 0.0315], ["Sb", 0.6175, 0.3761, 0.0364], ["Sb", 0.9048, 0.1331, 0.0475], ["Sb", 0.6177, 0.8791, 0.04], ["Sb", 0.8775, 0.6102, 0.0311], ["Ga", 0.0369, 0.261, 0.0093], ["In", 0.1948, 0.0574, 0.995], ["Ga", 0.9904, 0.7777, 0.0084], ["In", 0.2553, 0.4657, 0.987], ["Ga", 0.4706, 0.2715, 0.9992], ["In", 0.7594, 0.0202, 0.0109], ["Ga", 0.5412, 0.7227, 0.0017], ["In", 0.7766, 0.3968, 0.9851], ["O", 0.3714, 0.448, 0.8965], ["Zn", 0.3545, 0.7553, 0.8278], ["Y", 0.893, 0.9263, 0.8002], ["O", 0.9319, 0.0819, 0.8291], ["O", 0.3256, 0.3131, 0.8198], ["Y", 0.2827, 0.1496, 0.8404], ["Zn", 0.4886, 0.062, 0.7407], ["Y", 0.6124, 0.1687, 0.6664], ["Zn", 0.5172, 0.2022, 0.5448], ["Zn", 0.216, 0.7107, 0.7645], ["N", 0.9829, 0.8134, 0.6241], ["Zn", 0.252, 0.71, 0.4928], ["Zn", 0.2494, 0.3873, 0.7181], ["Y", 0.7004, 0.2868, 0.746], ["O", 0.5368, 0.221, 0.7474], ["Zn", 0.0808, 0.687, 0.6295], ["N", 0.0639, 0.3755, 0.5556], ["O", 0.9224, 0.4163, 0.7033], ["Y", 0.8672, 0.0854, 0.6069], ["O", 0.8485, 0.2935, 0.7727], ["O", 0.7813, 0.7144, 0.4566], ["Zn", 0.0913, 0.3906, 0.9312], ["Y", 0.8478, 0.8811, 0.4817], ["O", 0.4208, 0.8243, 0.6842], ["Zn", 0.6556, 0.4652, 0.8016], ["Zn", 0.1177, 0.8422, 0.8271], ["N", 0.8583, 0.3873, 0.8611], ["N", 0.4351, 0.0898, 0.5583], ["O", 0.7789, 0.0669, 0.9619], ["O", 0.1033, 0.7233, 0.4936], ["O", 0.8296, 0.7862, 0.5315], ["O", 0.2278, 0.7713, 0.6407], ["N", 0.9975, 0.1795, 0.7088], ["O", 0.5313, 0.216, 0.9611], ["O", 0.3786, 0.479, 0.4398], ["Y", 0.4654, 0.3368, 0.7848], ["Zn", 0.4772, 0.9511, 0.6704], ["O", 0.6326, 0.102, 0.4122], ["O", 0.8352, 0.4237, 0.5962], ["Y", 0.914, 0.192, 0.9459], ["Zn", 0.2628, 0.9567, 0.7973], ["Y", 0.995, 0.3209, 0.7475], ["Zn", 0.8543, 0.3558, 0.4497], ["O", 0.9071, 0.7744, 0.7772], ["Y", 0.6677, 0.178, 0.93], ["Zn", 0.6523, 0.9566, 0.52], ["Zn", 0.0867, 0.8321, 0.7106], ["O", 0.6141, 0.7004, 0.965], ["Y", 0.9727, 0.8401, 0.564], ["Y", 0.7077, 0.3089, 0.5876], ["Zn", 0.1133, 0.1602, 0.4576], ["O", 0.3737, 0.3549, 0.975], ["Y", 0.3094, 0.3423, 0.4732], ["O", 0.1703, 0.1464, 0.5648], ["Y", 0.9075, 0.4442, 0.6481], ["O", 0.1721, 0.3051, 0.7555], ["Zn", 0.5556, 0.8073, 0.7741], ["O", 0.992, 0.9273, 0.5092], ["N", 0.1703, 0.7106, 0.7178], ["Y", 0.2884, 0.7132, 0.5918], ["Zn", 0.4203, 0.2519, 0.7123], ["N", 0.7213, 0.7957, 0.6781], ["Zn", 0.6621, 0.6146, 0.4711], ["O", 0.6888, 0.166, 0.6158], ["N", 0.5104, 0.7759, 0.8206], ["N", 0.2697, 0.7882, 0.4502], ["Zn", 0.2292, 0.5319, 0.4431], ["Zn", 0.1223, 0.4833, 0.579], ["Zn", 0.8732, 0.195, 0.6745], ["N", 0.1437, 0.4211, 0.686], ["Zn", 0.3787, 0.056, 0.604], ["Y", 0.983, 0.6567, 0.4616], ["O", 0.9201, 0.3167, 0.9883], ["N", 0.8265, 0.0378, 0.6652], ["O", 0.0457, 0.4966, 0.7617], ["N", 0.7676, 0.3188, 0.9385], ["O", 0.4945, 0.9503, 0.4412], ["O", 0.8368, 0.9695, 0.4307], ["Y", 0.8361, 0.7059, 0.6453], ["N", 0.5843, 0.8519, 0.5447], ["O", 0.7641, 0.6896, 0.5949], ["O", 0.0999, 0.6756, 0.8973], ["O", 0.7906, 0.8732, 0.9137], ["O", 0.2345, 0.233, 0.4396], ["Zn", 0.2329, 0.1613, 0.7514], ["N", 0.537, 0.9635, 0.7738], ["Y", 0.1233, 0.8884, 0.4738], ["Y", 0.9598, 0.2317, 0.8602], ["O", 0.8612, 0.3472, 0.4983], ["Y", 0.8605, 0.9846, 0.8757], ["O", 0.9515, 0.8889, 0.7061], ["Zn", 0.3863, 0.8655, 0.4447], ["N", 0.1787, 0.5765, 0.6086], ["Zn", 0.1918, 0.466, 0.6424], ["O", 0.5103, 0.517, 0.7955], ["Zn", 0.3019, 0.1092, 0.5349], ["Zn", 0.2788, 0.7685, 0.6876], ["Zn", 0.0664, 0.0645, 0.6883], ["Y", 0.5218, 0.6129, 0.8493], ["Zn", 0.3827, 0.5441, 0.7573], ["Zn", 0.6358, 0.0168, 0.6059], ["Y", 0.4292, 0.3059, 0.9208], ["Y", 0.8101, 0.791, 0.7305], ["O", 0.9271, 0.5732, 0.5064], ["O", 0.614, 0.4635, 0.588], ["O", 0.6482, 0.7289, 0.7455], ["O", 0.296, 0.2276, 0.8949], ["O", 0.1697, 0.4647, 0.8562], ["O", 0.9787, 0.0272, 0.9234], ["O", 0.5102, 0.0303, 0.6303], ["Y", 0.9283, 0.6104, 0.782], ["O", 0.9847, 0.8273, 0.4444], ["Zn", 0.7367, 0.5439, 0.603], ["O", 0.8001, 0.9695, 0.7534], ["Zn", 0.2877, 0.3661, 0.8657], ["O", 0.3438, 0.8988, 0.5848], ["Zn", 0.8701, 0.0304, 0.7149], ["Zn", 0.6242, 0.4468, 0.5322], ["O", 0.8425, 0.2125, 0.5633], ["Y", 0.1375, 0.1863, 0.6166], ["Zn", 0.072, 0.0817, 0.8161], ["O", 0.1656, 0.9482, 0.6858], ["N", 0.196, 0.0883, 0.7919], ["O", 0.794, 0.5248, 0.8006], ["Y", 0.5172, 0.4585, 0.6966], ["Y", 0.051, 0.566, 0.7084], ["N", 0.8566, 0.5797, 0.9165], ["O", 0.985, 0.5968, 0.6566], ["N", 0.0241, 0.2811, 0.9111], ["N", 0.3887, 0.3966, 0.7359], ["O", 0.98, 0.0068, 0.5739], ["Y", 0.7284, 0.7162, 0.9236], ["N", 0.6697, 0.6892, 0.8726], ["O", 0.1458, 0.8219, 0.5726], ["O", 0.8825, 0.6286, 0.7252], ["N", 0.9923, 0.869, 0.8486], ["N", 0.7467, 0.9297, 0.8307], ["Zn", 0.7998, 0.6344, 0.5237], ["Zn", 0.2549, 0.8855, 0.5444], ["O", 0.4738, 0.6134, 0.726], ["Y", 0.7933, 0.5668, 0.8584], ["Zn", 0.8798, 0.924, 0.948], ["N", 0.6463, 0.5882, 0.5178], ["Zn", 0.3702, 0.3028, 0.6432], ["Y", 0.2445, 0.5752, 0.8923], ["Zn", 0.8658, 0.3813, 0.8105], ["Zn", 0.9314, 0.9215, 0.6552], ["O", 0.1833, 0.4459, 0.481], ["Y", 0.558, 0.7226, 0.6913], ["Y", 0.7681, 0.2142, 0.5099], ["O", 0.3636, 0.0067, 0.8368], ["Y", 0.1505, 0.1445, 0.9167], ["O", 0.9631, 0.6008, 0.8386], ["Zn", 0.8491, 0.4217, 0.9124], ["O", 0.0783, 0.0269, 0.44], ["O", 0.7563, 0.9542, 0.5895], ["N", 0.1168, 0.6029, 0.4214], ["Zn", 0.5262, 0.5569, 0.6136], ["O", 0.7384, 0.2425, 0.6939], ["Zn", 0.1734, 0.2855, 0.5392], ["Zn", 0.0123, 0.4595, 0.8534], ["Zn", 0.7895, 0.5079, 0.7111], ["O", 0.026, 0.3452, 0.816], ["O", 0.2025, 0.995, 0.9451], ["Y", 0.0097, 0.632, 0.9391], ["N", 0.7462, 0.0343, 0.4958], ["N", 0.3478, 0.1186, 0.721], ["N", 0.2373, 0.8092, 0.8021], ["O", 0.3362, 0.7382, 0.5311], ["N", 0.6605, 0.4563, 0.7326], ["Zn", 0.6768, 0.9787, 0.7894], ["O", 0.2103, 0.9942, 0.5132], ["O", 0.5823, 0.0251, 0.6964], ["O", 0.8121, 0.1558, 0.8903], ["O", 0.2447, 0.3224, 0.6235], ["O", 0.1221, 0.1366, 0.8622], ["Zn", 0.0804, 0.9145, 0.9435], ["Zn", 0.0039, 0.7263, 0.8635], ["Zn", 0.6045, 0.5845, 0.7534], ["N", 0.9832, 0.8099, 0.9624], ["Y", 0.5076, 0.697, 0.5386], ["O", 0.0664, 0.2209, 0.4982], ["O", 0.6009, 0.6047, 0.4269], ["Zn", 0.2815, 0.0504, 0.6849], ["Y", 0.1521, 0.9172, 0.6242], ["Zn", 0.7275, 0.0654, 0.4483], ["O", 0.2601, 0.5721, 0.7823], ["O", 0.308, 0.2581, 0.5189], ["O", 0.7656, 0.2387, 0.4461], ["Y", 0.0517, 0.0758, 0.5305], ["O", 0.9533, 0.4619, 0.44], ["O", 0.3621, 0.6592, 0.8653], ["O", 0.2632, 0.0703, 0.6349], ["N", 0.969, 0.2669, 0.6338], ["Zn", 0.4739, 0.9409, 0.56], ["N", 0.4893, 0.2985, 0.6679], ["Y", 0.6836, 0.3126, 0.8582], ["Zn", 0.4752, 0.9328, 0.8182], ["O", 0.5249, 0.5848, 0.6592], ["O", 0.0412, 0.0491, 0.638], ["Zn", 0.7084, 0.9443, 0.6772], ["Zn", 0.7199, 0.8144, 0.5695], ["Y", 0.0112, 0.42, 0.5025], ["Zn", 0.9494, 0.3184, 0.5834], ["O", 0.4486, 0.6488, 0.5857], ["O", 0.6323, 0.312, 0.8045], ["O", 0.6397, 0.4749, 0.8544], ["N", 0.1553, 0.5126, 0.9467], ["Zn", 0.0556, 0.2963, 0.678], ["N", 0.0976, 0.1771, 0.9758], ["O", 0.566, 0.2489, 0.8916], ["N", 0.6259, 0.2951, 0.535], ["Y", 0.1785, 0.4265, 0.7966], ["Zn", 0.6618, 0.8123, 0.8448], ["O", 0.7701, 0.5419, 0.6554]]}, "definitions": "The barrier for holes is the channel's valence edge less the insulator's, and that for electrons is the insulator's conduction edge less the channel's. By our own rule, the glass's valence edge passes over one filled level for every 20 anions, which in oxides usually puts it 0.2 to 0.7 eV under the highest, and with nitrogen can put it further. Its conduction edge passes over up to as many empty levels that are spread over fewer than ten atoms.", "notes_on_the_results": {"caveats": ["The channel has next to no gap in this calculation, and any that the real one has would lower the barrier for electrons."]}, "run_times": ["r²SCAN and HSE06 on the channel's crystal in our DFT code (8 atoms): 296 s on 16 vCPUs (Intel Xeon).", "melt, quench and vibrations of the glass with PET-MAD, 6 runs (123 atoms): 1,977 to 2,168 s each on 4 vCPUs (AMD EPYC).", "r²SCAN relaxation of the glass in our DFT code, 6 runs (123 atoms): 264 to 747 s each on 16 vCPUs (AMD EPYC, Intel Xeon).", "levels of the glass in our DFT code, once with HSE06 and twice with dielectric-dependent PBE0, 6 runs (123 atoms): 520 to 1,004 s each on 16 vCPUs (AMD EPYC, Intel Xeon).", "melt and quench of the insulator on the channel with PET-MAD, 10 runs (303 atoms): 586 to 1,377 s each on 16 vCPUs (AMD EPYC, Intel Xeon).", "r²SCAN relaxation of the stack in our DFT code, 10 runs (303 atoms): 472 to 1,339 s each on 16 vCPUs (AMD EPYC, Intel Xeon)."]}